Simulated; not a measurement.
{"formula": "Mn2Pd3Pt3", "space_group": "Pmmm", "property": "relaxed structure and formation energy", "method": {"name": "r²SCAN", "program": "our DFT code", "known_error": "On magnetic metals in our tests, it missed measured formation enthalpies by 0.08 eV per atom and volumes by 2% on average. Its competing phases and elements may have used any of our builds. Put on one zero, their energies agreed within 0.13 meV per atom in nine of ten, but about one magnetic run in fifty ended in another state."}, "notes": ["A learned potential took the relaxation's first steps, and DFT finished it. No distortion of lower symmetry was looked for, except any that an order of spins or orbitals brings, so the crystal may be unstable against one.", "The values with spin–orbit coupling rest on a further run, with no atom moved and the spins started along c. All the others leave it out. In our tests on six compounds, our DFT code and VASP differed by 0.01 eV per atom on average in the coupling's effect on the formation energy.", "The hull is built from a list of measured and predicted phases of these elements, in the same method. Most of those were relaxed by a learned potential and then loosely by DFT, which in a few left the potential's cell as it was.", "In our tests the cohesive energies of 22 transition metals missed by 0.4 eV per atom on average, and a compound carries its elements' errors in proportion.", "The states at the Fermi level are averaged over about 0.1 eV.", "A label such as Pd1 counts that element's sites, in the structure's order.", "The formation energy is relative to antiferromagnetic δ-Mn (lower in r²SCAN than its usual form), fcc Pd (ferromagnetic in r²SCAN, unlike the real metal; the moments lower that metal by about 10 meV per Pd atom) and fcc Pt.", "r²SCAN can give a metal moments that are too large, or that the real one lacks, and can choose the wrong order."], "structure": {"cell": {"a": 3.906, "b": 3.903, "c": 7.811}, "sites": [["Mn", "2q", 0, 0, 0.2495], ["Pd", "1e", 0, 0.5, 0], ["Pd", "2t", 0.5, 0.5, 0.2494], ["Pt", "1b", 0.5, 0, 0], ["Pt", "1d", 0.5, 0, 0.5], ["Pt", "1g", 0, 0.5, 0.5]], "relaxed_in": "r²SCAN", "before_relaxation": {"source": "a calculated one from the Alexandria database", "space_group": "Pmmm", "cell": {"a": 3.912, "b": 3.925, "c": 7.849}, "sites": [["Mn", "2q", 0, 0, 0.2501], ["Pd", "1e", 0, 0.5, 0], ["Pd", "2t", 0.5, 0.5, 0.2492], ["Pt", "1b", 0.5, 0, 0], ["Pt", "1d", 0.5, 0, 0.5], ["Pt", "1g", 0, 0.5, 0.5]]}}, "values": {"formation_energy_eV_per_atom": -0.441, "energy_above_hull_meV_per_atom": 0, "cohesive_energy_eV_per_atom": 4.92, "band_gap_eV": 0.0, "states_at_fermi_level_per_eV_per_atom": 0.87, "unenhanced_sommerfeld_coefficient_mJ_per_K2_per_mol_of_atoms": 2.06, "density_g_per_cm3": 14.15, "volume_Å3_per_atom": 14.89, "magnetic_order": "antiferromagnetic", "kind_of_order_is_decided_in_this_method": true, "net_moment_μB_per_formula_unit": 0.0, "formation_energy_with_spin_orbit_eV_per_atom": -0.429, "band_gap_with_spin_orbit_eV": 0.0, "states_at_fermi_level_with_spin_orbit_per_eV_per_atom": 0.86, "dimensions_of_bonding": 3, "is_polar": false, "nearest_neighbours_Å": {"Mn–Pd": 2.76, "Pd–Pt": 2.76, "Pt–Pt": 2.76}, "neighbours": {"Mn": "6 Pd at 2.76 Å and 6 Pt at 2.76 Å [cuboctahedron]", "Pd1": "4 Mn at 2.76 Å, 4 Pd at 2.76 Å and 4 Pt at 2.76 Å [cuboctahedron]", "Pd2": "6 Pt (4 at 2.76 and 2 at 2.77 Å), 2 Pd at 2.76 Å and 4 Mn at 2.76 Å [cuboctahedron]", "Pt1": "8 Pd at 2.76 Å and 4 Mn at 2.76 Å [cuboctahedron]", "Pt2": "4 Pt at 2.76 Å, 4 Pd at 2.76 Å and 4 Mn at 2.76 Å [cuboctahedron]", "Pt3": "4 Pt at 2.76 Å, 4 Mn at 2.76 Å and 4 Pd at 2.77 Å [cuboctahedron]"}, "shortest_distances_of_other_pairs_Å": {"Mn–Mn": 3.9}, "lowest_mixture_of_other_formulas": [{"formula": "MnPdPt2", "space_group": "P4/mmm", "share_of_atoms": 0.75, "formation_energy_eV_per_atom": -0.466, "structure_is_from": "Alexandria"}, {"formula": "MnPd3", "space_group": "I4/mmm", "share_of_atoms": 0.25, "formation_energy_eV_per_atom": -0.364, "structure_is_from": "the Materials Project"}], "energy_above_that_mixture_meV_per_atom": 0}, "run_times": {"relaxation_and_ground_state": ["The learned potential PET-OMat, first guess at the structure, which DFT may not use (8 atoms): 7 s on 4 vCPUs (Intel Xeon).", "Our DFT code, r²SCAN single point, 6 runs (8 atoms, spin-polarised): from 11 s (64 k-points) to 27 s (392 k-points, light settings) on 4 vCPUs (AMD EPYC), summing to 2.0 min.", "Our DFT code, r²SCAN single point, 20 runs (spin-polarised): from 12 s (16 atoms, 192 k-points, light settings) to 70 s (32 atoms, 224 k-points) on 16 vCPUs (AMD EPYC), summing to 6.9 min.", "Our DFT code, r²SCAN relaxation, 4 runs (spin-polarised): from 14 s (8 atoms, 320 k-points, 4 steps) to 52 s (16 atoms, 448 k-points, 4 steps) on 16 vCPUs (AMD EPYC), summing to 2.6 min.", "Our DFT code, r²SCAN single point with band energies (16 atoms, 448 k-points, bands at 190 k-points, spin-polarised): 60 s on 16 vCPUs (AMD EPYC).", "Our DFT code, r²SCAN single point with density of states (16 atoms, 96 k-points, 768-point k-mesh for the density of states, spin-polarised): 41 s on 16 vCPUs (AMD EPYC).", "Our DFT code, r²SCAN+SOC single point with density of states (16 atoms, 96 k-points, 768-point k-mesh for the density of states): 1.8 min on 16 vCPUs (AMD EPYC).", "Together these used 3.6 vCPU-hours."]}}